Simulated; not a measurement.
{"formula": "BaZn2(PO4)2", "space_group": "P2_1/c", "property": "point defect", "of": {"defect": "Li on Zn's site", "site": ["Zn", "4e", 0.4271, 0.0745, 0.7102]}, "method": {"name": "r²SCAN supercell at one k-point, searched from several starting structures in PBEsol, corrected for its size, and set against HSE06's band edges", "program": "VASP 6.6.1, with our DFT code for the band edges and the permittivity, and pydefect 0.10.1 for the correction", "known_error": "Twenty-four acceptors' levels were 0.26 eV from measured ones on average, and mostly too deep, and localised holes were up to 0.8 eV too deep; formation energies were 0.5 eV off for Schottky and Frenkel pairs, nearly all in halides, and a like calculation of neutral oxygen vacancies was 0.8 eV off."}, "notes": ["The remaining notes are on the crystal's structure and ground state.", "The gap in r²SCAN is typically 20 to 30% too narrow, by our tests."], "caution": "Some of these results are doubtful; see the notes after them.", "values": {"host_band_gap_eV": 6.11, "stable_charges": [0, -1], "further_charges_may_be_stable": true, "transition_levels": [{"charges": "0/-1", "above_valence_band_eV": 1.98, "below_conduction_band_eV": 4.13, "kind": "hole localised at the defect"}], "formation_energy_with_fermi_level_at_valence_band_top_eV": {"0": 1.19, "-1": 3.17}, "formation_energy_with_fermi_level_in_mid_gap_eV": 0.12, "growth_for_these_energies": {"favours_the_defect": "most", "chemical_potentials_from_elements_at_0_K_eV": {"Li": -3.48, "Zn": -2.59}, "in_equilibrium_with": ["O₂ gas at 1000 K and 1 bar", "solid Ba₂P₂O₇ from the Materials Project", "solid LiZnPO₄ from the Materials Project"]}, "unpaired_electrons": {"0": 1, "-1": 0}, "capture_of_a_carrier": {"charge_before": 0, "captures": "electron", "zero_phonon_line_eV": 4.13, "relaxation_energy_eV": 1.41, "mean_phonon_energy_meV": 78, "huang_rhys_factor": 17.9, "classical_barrier_to_nonradiative_capture_eV": 1.32, "emission_peak_if_radiative_eV": 2.72, "emission_width_at_300_K_eV": 0.82}}, "structure": {"cell": {"a": 8.594, "b": 9.773, "c": 9.141, "beta": 91.41}, "sites": [["Ba", "4e", 0.2466, 0.0843, 0.1041], ["Zn", "4e", 0.085, 0.6814, 0.0586], ["Zn", "4e", 0.4271, 0.0745, 0.7102], ["P", "4e", 0.0578, 0.0888, 0.742], ["P", "4e", 0.4528, 0.7029, 0.0734], ["O", "4e", 0.0058, 0.0513, 0.3076], ["O", "4e", 0.045, 0.6328, 0.6294], ["O", "4e", 0.0521, 0.1921, 0.6159], ["O", "4e", 0.226, 0.0799, 0.8042], ["O", "4e", 0.297, 0.6528, 0.0096], ["O", "4e", 0.4216, 0.1933, 0.5443], ["O", "4e", 0.4446, 0.6462, 0.6237], ["O", "4e", 0.4947, 0.1111, 0.2962]], "relaxed_in": "r²SCAN", "starting_structure": "a measured one from the Crystallography Open Database"}, "ground_state": {"method": "r²SCAN", "program": "our DFT code", "energy_above_hull_meV_per_atom": 0, "magnetic_order": "none"}, "notes_on_the_results": {"notes": ["Charges from +1 to −1 were calculated, in a supercell of 104 atoms whose images lie 12.4 Å apart. There, at one mean-value k-point, away from Γ, VASP relaxed ten defect structures with PBEsol, and then, with r²SCAN, the best at each charge that the defect held. A relaxation stops, often at its first step in the second functional, once it is predicted to gain under 4 meV more in the first or 8 meV in the second, and that gain is counted. One that runs out of steps may have up to 50 meV left. The size correction (after Kumagai and Oba) uses a static permittivity of 6.7 to 7.2 by axis. Of two sites it is on the one that is lowest at a charge of −1, by 0.10 eV in PBEsol. Its other charges were started only there, and on another site its levels may differ.", "Aligned by the mean electrostatic potential, HSE06's valence-band top lies 0.90 eV below r²SCAN's, and its conduction-band bottom 0.41 eV above r²SCAN's, whose gap is 4.81 eV with the supercell's settings. Unless it is said below, a deep level stays put while those edges move, so its depth changes by that edge's shift.", "At the level (0/−1) the hole is localised on a single O (one with 1 Ba, 1 Li and 1 P neighbours). Its energy is taken from the orbital that it empties, in the distorted cell with that orbital filled, since r²SCAN would spread it out, and moves with the valence-band top from r²SCAN to HSE06. It isn't known whether the defect can turn positive, since no starting structure put a second hole into the first one's distortion.", "At a charge of −1, it has 4 O at 1.91 to 1.98 Å, where Zn had 4 O at 1.91 to 1.98 Å. At a charge of 0 the defect has the localised hole. 69% of its orbital is on one O, with 21% on another O nearby. The first O's bond to P, of 1.51 Å, lengthens by 0.07 Å, its bond to Li, of 1.91 Å, lengthens by 0.13 Å, and its bond to Ba, of 2.64 Å, lengthens by 0.26 Å.", "At a charge of 0 the defect can capture an electron from the conduction-band bottom, which frees 4.13 eV. The atoms then move, by 3.7 amu^½ Å in mass-weighted distance, and give 1.41 eV to phonons, so the emission peaks at 2.72 eV. Of that relaxation, 0.38 eV is the correction for the cell's size, mostly for the ions' polarisation beyond it. The motion and its forces are only those within the cell. By the forces that set off that motion, the phonons' mean energy is 78 meV, and so the Huang–Rhys factor is 18. That makes the band 0.78 eV wide at half its height in the cold, and 0.82 eV at 300 K. The two states' parabolas cross 1.3 eV up, which is the classical barrier to capture without light. Any error in HSE06's gap passes into these energies. Stiff modes rule the phonons' mean energy, so the Huang–Rhys factor is a lower bound. In our tests in GaN, this method's emission peaks were 0.15 to 0.9 eV too low.", "These further numbers aren't settled. A state at a charge of +1 isn't counted, since this method can't put a further, loosely held hole on the same footing as the trapped first one. If it is counted, then by r²SCAN's own states, at +1, 0 and −1, without the trapped one, (+1/0) lies 0.78 eV above the valence-band top.", "By this method a hole also traps itself in the perfect crystal, by 0.96 eV, so no more than the rest of its depth binds it to the defect.", "O₂ is taken as no richer than at 1000 K and 1 bar, and all else is at 0 K. With the Fermi level less than 2.94 eV below the conduction-band bottom its energy is below zero, so it would form until it had pushed the Fermi level back.", "Only the nearest neighbours are listed, so longer bonds may be left out. HSE06 often makes so wide a gap too narrow, by a few tenths of an eV or, in the widest, by over 2 eV, so levels may lie further from one edge or both than is given, and one just inside the true gap may be missed. The edges' error also passes into the formation energies of charged states, and of those with a shallow or localised carrier."]}, "run_times": {"this_property": ["Our DFT code, r²SCAN single point (52 atoms, 16 k-points): 14 s on 16 vCPUs (AMD EPYC).", "Our DFT code, HSE06 single point (52 atoms, 8 k-points): 2.9 min on 32 vCPUs (AMD EPYC).", "Our DFT code, r²SCAN single point with band energies (52 atoms, 36 k-points, bands at 4 k-points): 22 s on 16 vCPUs (AMD EPYC).", "Our DFT code, r²SCAN DFPT Γ-point phonons, permittivity and Born charges with their ground state (52 atoms, 16 k-points, further k-points of its own for the field's response): 4.6 min on 16 vCPUs (AMD EPYC).", "pydefect, finite-size charge corrections, 17 runs: 2 to 4 s each on 4 vCPUs (AMD EPYC), summing to 49 s.", "Its runs, timed or not, include those on the perfect crystal, and any on an element, but not those behind its hull of competing phases."]}}